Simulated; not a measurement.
{"formula": "NbO2", "space_group": "I4_1/a", "property": "sound speeds, the Debye temperature, and rough estimates of the thermal conductivity", "method": {"name": "Christoffel's equation for sound, starting from the crystal as relaxed in r²SCAN", "program": "VASP 6.6.1", "run_in": "r²SCAN", "by_quantity": ["Debye temperature, longitudinal speed of sound, transverse speed of sound: r²SCAN, from the elastic constants"], "in_general": "The elastic constants, from strained cells in the ground state's own method, give the speeds and the Debye temperature. Cahill's model gives the conductivity of a glass, and Slack's formula a rough one for the crystal, with no scattering calculated and the anharmonicity guessed from Poisson's ratio. In our test on 51 measured crystals, with r²SCAN's elastic constants, Slack's was typically off by a factor of 2.6, either way. The ground state's own program gives the stresses. Our own scripts fit the elastic constants to them, and apply the published formulas."}, "structure": {"origin_choice": 2, "cell": {"a": 13.728, "c": 5.992}, "sites": [["Nb", "16f", 0.114, 0.1245, 0.4736], ["Nb", "16f", 0.1251, 0.3846, 0.2206], ["O", "16f", 0.0127, 0.3743, -0.0101], ["O", "16f", 0.0259, 0.3757, 0.5031], ["O", "16f", 0.125, 0.0239, 0.7486], ["O", "16f", 0.1251, 0.0129, 0.2575]], "relaxed_in": "r²SCAN", "starting_structure": "a measured one from the Crystallography Open Database"}, "values": {"longitudinal_sound_speed_of_a_polycrystal_in_km/s": 7.81, "shear_sound_speed_of_a_polycrystal_in_km/s": 3.94, "Debye_mean_of_the_sound_speeds_in_km/s": 4.4, "highest_sound_speed_in_any_direction_in_km/s": 8.2, "lowest_sound_speed_in_any_direction_in_km/s": 3.1, "acoustic_impedance_of_a_polycrystal_in_MRayl": 45.9, "Debye_temperature_from_the_elastic_constants_in_K": 576, "least_lattice_thermal_conductivity_at_300_K_by_Cahill's_model_in_W/(m_K)": 1.3, "lattice_thermal_conductivity_at_300_K_by_Slack's_formula_in_W/(m_K)": 3.6}, "notes_on_the_results": {"notes": ["Sound, from the elastic constants by VASP's r²SCAN: in a polycrystal 7.81 km/s lengthwise and 3.94 in shear, from a bulk modulus of 237 GPa, a shear modulus of 91.4 GPa and a density of 5.88 g/cm³. Its acoustic impedance is 45.9 MRayl.", "The three waves' speeds in km/s are 8.20, 3.95 and 3.10 along a; 8.16, 3.95 and 3.95 along c. Over all directions they range from 3.10 to 8.20.", "Debye temperature: 576 K, from a mean speed of 4.40 km/s, which is over the single crystal's directions and weights the slowest waves most.", "Cahill's model gives 1.30 W/(m K) at 300 K for the conductivity that its lattice would have as a glass, which is roughly the least that it could have.", "Slack's formula gives 3.6 W/(m K) at 300 K, for 48 atoms in the primitive cell and a Grüneisen parameter of 1.97, which is only guessed from Poisson's ratio, 0.33. No scattering of phonons was calculated."]}, "run_times": {"this_calculation": ["The learned potential PET-OMat, finite-difference Hessian to precondition DFT's relaxation, 5 runs (48 atoms): 15 to 23 s each on 4 vCPUs, summing to 94 s.", "VASP, r²SCAN relaxation in a fixed cell for the elastic constants, 5 runs (48 atoms, 160 k-points): from 44 min (3 steps) to 6.8 h (8 steps) on 32 vCPUs, summing to 19 h.", "Together these used 595 vCPU-hours."]}}